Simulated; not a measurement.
{"formula": "MoCo3Al2", "space_group": "P4/mmm", "property": "surface energy and work function", "of": {"face": "(1 0 0)", "termination": "half a plane of Co, with MoAl2 at 1.39 Å beneath it as cut"}, "method": {"name": "r²SCAN on a slab", "program": "dft"}, "notes": ["The cut leaves half of one plane on each side, and a face that ends in a whole plane can have very different values.", "The slab is bare and stoichiometric. A learned potential (PET-OMat) chose its cut and starting positions, from which r²SCAN relaxed it.", "The remaining notes are on the crystal's structure and ground state.", "r²SCAN puts the magnetic metals Cr, Fe and Co too low in energy beside many of their compounds, so one that has been made can seem unstable, most of all where that element is among its competing phases.", "r²SCAN can give a metal moments that are too large, or that the real one lacks, and can choose the wrong order."], "caution": "Some of these results are doubtful; see the notes after them.", "structure": {"cell": {"a": 2.78, "c": 9.361}, "sites": [["Mo", "1a", 0, 0, 0], ["Co", "1d", 0.5, 0.5, 0.5], ["Co", "2h", 0.5, 0.5, 0.1833], ["Al", "2g", 0, 0, 0.3452]], "relaxed_in": "r²SCAN", "starting_structure": "a calculated one from the Alexandria database", "slab": {"atoms": 48, "thickness_A": 11.1, "surface_cell": {"a": 5.56, "b": 9.77, "gamma": 106.5}}}, "values": {"surface_energy_J_per_m2": null, "work_function_eV": null}, "ground_state": {"method": "r²SCAN", "program": "dft", "energy_above_hull_meV_per_atom": 43, "magnetic_order": "antiferromagnetic"}, "notes_on_the_results": {"notes": ["The slab, or the cell that it's set against, may not have kept the crystal's state of spins and orbitals. So its figures are unreliable, and none is given as a value.", "The cut breaks 30.7 Co–Al (2.44 to 2.48 Å), 15.4 Co–Co (2.78 Å), 15.4 Mo–Co (2.61 Å), 7.7 Al–Al (2.78 Å) and 3.8 Mo–Mo (2.78 Å) bonds per nm², for the two new faces together."], "on_the_method": {"known_error": "None applies, since it gives no value."}}, "run_times": {"this_property": ["The learned potential PET-OMat, first guess at the structure, which DFT may not use (12 atoms): 8 s on 4 vCPUs (AMD EPYC).", "The learned potential PET-OMat, screening and relaxations of candidate slabs, 4 runs: from 34 s (at most 96 atoms, 1 face) to 3.4 min (at most 96 atoms, 10 faces) on 16 vCPUs (AMD EPYC), summing to 6.1 min.", "r²SCAN relaxation in a fixed cell, 6 runs (spin-polarised, cell with vacuum): from 92 s (60 atoms, 21 k-points, 5 steps) to 15 min (48 atoms, 28 k-points, 11 steps) on 16 vCPUs, summing to 28 min.", "r²SCAN single point, 10 runs (spin-polarised): from 26 s (12 atoms, 1,372 k-points) to 10 min (48 atoms, 60 k-points, cell with vacuum) on 16 vCPUs, summing to 38 min.", "Together these used 19 vCPU-hours.", "These runs were for 6 cuts of its faces together."]}}